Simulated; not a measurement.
{"formula": "NaI", "space_group": "Fm-3m", "property": "a first look at the mean thermal expansion and, from orthorhombic up, each axis's", "method": {"name": "quasi-harmonic phonons in a learned potential, starting from the crystal as relaxed in r²SCAN+rVV10", "program": "the learned potential PET-OMat", "settings": {"potential": "PET-OMat"}, "run_in": "PET-OMat", "by_quantity": ["bulk modulus: PET-OMat, Reuss's bound at 300 K, on a structure that the potential relaxed and DFT didn't", "Grüneisen parameter, linear thermal expansion: PET-OMat, quasi-harmonic to first order, on a structure that the potential relaxed and DFT didn't, at 300 K", "heat capacity: PET-OMat, quasi-harmonic to first order, at constant pressure, on a structure that the potential relaxed and DFT didn't, at 300 K"], "in_general": "The potential, not DFT, relaxes the crystal, whose phonons are calculated with it pulled and pushed. Grüneisen's relation gives the expansion, at the volume of 0 K. A potential's phonons can change erratically with strain. Which axis expands most is often wrong. The potential gives the forces and stresses. Our own scripts relax the crystal and take its compliance and force constants by finite differences, phonopy interpolates those, and the scripts sum over the modes.", "caveats": ["This first-order formula was chosen here over the full quasi-harmonic one because it matched measured expansions better, and this crystal may have been among those compared."]}, "notes": ["Thermal expansion, quasi-harmonic to first order, in the learned potential PET-OMat, which learned PBE. The potential itself relaxed the crystal, to 35.03 Å³ per atom, and every value here is for that structure, which DFT didn't relax. The phonons are on a dense mesh, with the crystal pulled and pushed a little. It leaves out electrons, spins, defects, melting and other changes of phase, and any anharmonicity beyond the modes' shift with strain."], "structure": {"cell": {"a": 6.397}, "sites": [["Na", "4a", 0, 0, 0], ["I", "4b", 0.5, 0.5, 0.5]], "relaxed_in": "r²SCAN+rVV10", "starting_structure": "a measured one from the Crystallography Open Database"}, "values": {"mean_linear_thermal_expansion_at_300_K_by_a_learned_potential_in_10⁻⁶/K": 53.6, "mean_linear_thermal_expansion_from_300_to_1000_K_by_a_learned_potential_in_10⁻⁶/K": null, "mean_Grüneisen_parameter_at_300_K_by_a_learned_potential": 2.0, "thermal_pressure_coefficient_at_300_K_by_a_learned_potential_in_MPa/K": 2.31, "Reuss_bulk_modulus_at_300_K_by_a_learned_potential_in_GPa": "14.7 (and 14.3 at 0 K without vibrations)", "heat_capacity_at_constant_pressure_at_300_K_by_a_learned_potential_in_J/(K·mol_of_atoms)": 26.9, "thermal_expansion_along_a_at_300_K_by_a_learned_potential_in_10⁻⁶/K": 53.6, "thermal_expansion_along_b_at_300_K_by_a_learned_potential_in_10⁻⁶/K": 53.6, "thermal_expansion_along_c_at_300_K_by_a_learned_potential_in_10⁻⁶/K": 53.6}, "notes_on_the_results": {"notes": ["At 300 K the mean linear coefficient is 53.6 × 10⁻⁶/K. The mean coefficient is 47.4 at 100 K and 52.6 at 200 K. By 400 K its mean length has changed by over 1.7%, beyond which this first-order theory isn't trusted. At face value, and if the crystal stays solid, it gives an average of 54.2 from 300 to 1000 K, which isn't counted as a result. The modes and the stiffness are kept as at 0 K, so a real crystal's coefficient usually rises further when hot.", "At 300 K the coefficient is the mean Grüneisen parameter, 2.00, times the heat capacity, 1.16 J/(K cm³), over three times the bulk modulus, 14.4 GPa by Reuss's bound, all at the volume that zero-point motion gives at 0 K. The first two multiply to the thermal pressure coefficient, by which the pressure rises at fixed volume: 2.31 MPa/K.", "The lower half of the modes, at 48 cm⁻¹ on average and with 93% of their kinetic energy on I, have a Grüneisen parameter of 1.42, and add 19.3 × 10⁻⁶/K to the mean coefficient. For the upper half (113 cm⁻¹, 93% on Na) those are 2.58 and 34.3.", "Zero-point motion changes the static crystal's volume by +1.03%, and warming to 300 K by a further +4.04%. That takes the bulk modulus from the static crystal's 14.3 GPa to 14.7. The heat capacity at 300 K is 24.6 J/(K·mol of atoms) at constant volume, and 26.9 at constant pressure."]}, "run_times": {"this_calculation": ["The learned potential PET-OMat, relaxation (2 atoms): 10 s on 4 vCPUs (AMD EPYC).", "The learned potential PET-OMat, relaxation, and quasi-harmonic phonons in supercells (2-atom unit cell): 24 s on 4 vCPUs (AMD EPYC).", "Together these used 2.3 vCPU-minutes."]}}